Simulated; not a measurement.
{"material": "amorphous SiO₂/largely crystalline HfO₂ with an oxide layer of 50% Mg and 50% Sr, at 10.9×10¹⁴ cations/cm²", "family": "thinner and thicker dipole layers between amorphous silica and largely crystalline hafnia", "design": {"dopant": "Mg", "codopant": "Sr", "share": 50, "cations": 12}, "added_cations_1e14_per_cm2": {"Mg": 5.44, "Sr": 5.44}, "method": "Learned potentials made this structure. NEP89 quenched the two films, and PET-MAD relaxed them, and then, with every mass set to 25 u, melted the middle of the stack at 5000 K, held it at 3200 K for 4.5 ps, cooled it to 1400 K in 9 ps and then to 100 K, and relaxed it. r²SCAN at 500 eV (PAW, Γ point, dipole correction) then relaxed it for up to 12 steps, towards 0.12 eV/Å. Atoms tagged 0 stayed where the potentials put them, and those tagged 2 moved as one body. The undoped stacks' and crystalline oxides' values were calculated beforehand in the DFT code, with the same PAW files. A threshold shift is the vacuum step of a blank, which is the same stack with a layer of HfO₂, less this stack's. The blank's layer has as many cations as this one. What HSE06 adds to the blank is taken from a blank with eight. No cell was tested for whether bonds still join the silica to the hafnia.", "check_against_measurements": "At this dose the method failed its check. With La, Al and Y, mean shifts from the blank were 0.37 V off, where predicting no shift gives 0.29, though the three came out in the measured order. From the stack with no layer, which wasn't the check's zero, they were 0.20 V off. The measured values were interpolated or scaled from other doses, and the other elements and quantities are unchecked at this one. Measured with Mg alone, in other stacks: −0.2 V (Ritzenthaler et al., ICICDT 2015) and −0.5 V (Sato et al., VLSI Symposium 2008), both at unknown doses. Measured with Sr alone, in other stacks: the most negative of five caps of unknown dose (Kirsch et al., Applied Physics Letters, 2008), whose shifts were 0.25 to 0.6 V in size (Sivasubramani et al., VLSI Symposium 2007).", "limits": "There is no silicon channel, gate metal or fixed charge, and the layer was put at the interface by hand. The potentials have no explicit long-range electrostatics. PET-MAD's energies favour large dipoles more than r²SCAN's do, so it probably exaggerates differences between layers. The slab's free faces can set its gap. The melt's height is fixed by an assumed volume for each oxide, which the added thickness mostly repeats.", "note": "This is one small glass. Its step scatters from glass to glass by 0.6 to 1.2 V, depending on the layer, so only the mean of many is a prediction. A state's shares are as the DFT code divides it among the atoms, and another division would give other shares.", "zero_of_the_shifts": "The blank only adds HfO₂ to HfO₂, which should shift nothing, yet its vacuum step lies 0.41 ± 0.05 V from that of the stack with no layer, for an unknown cause. So the zero of these shifts is unsure by about that much, and those from the blank were mostly more negative than the measured ones.", "threshold_shift_of_all_cells_V": {"mean": -1.234, "standard_error": 0.091, "cells": 128, "mean_from_the_stack_with_no_layer": -0.824}, "r2SCAN": {"vacuum_step_hafnia_less_silica_eV": -0.401, "slab_gap_eV": 3.67, "highest_filled_state_shares": {"O": 0.92, "Si": 0.0, "Hf": 0.01, "Sr": 0.03, "Mg": 0.03}, "lowest_empty_state_shares": {"O": 0.65, "Si": 0.19, "Hf": 0.01, "Sr": 0.13, "Mg": 0.02}, "threshold_shift_V": -0.856, "largest_force_left_eV_per_angstrom": 0.056, "dopants": {"Mg": {"effective_coordination_number": 4.55, "oxygen_bond_angstrom": 2.04, "share_of_its_oxygens_on_Si": 0.32, "share_of_its_oxygens_on_Hf": 0.72}, "Sr": {"effective_coordination_number": 4.69, "oxygen_bond_angstrom": 2.48, "share_of_its_oxygens_on_Si": 0.52, "share_of_its_oxygens_on_Hf": 0.52}}, "Si_O_Si_bridges": 43, "oxygens_on_one_Si": 10, "O_O_bonds": 0}, "HSE06_on_that_structure": {"vacuum_step_hafnia_less_silica_eV": -0.546, "slab_gap_eV": 4.663}, "structure_from_the_learned_potentials": {"cell_angstrom": [10.5, 10.5, 30.0], "elements": "O Si Si O O Si Si O O Si O O Si O O O O O Si O O O O O O O O O Si O O Si O O O Si Si O O O Si O O O Si O O Si O O Si Si Si O Si O O O O Si O O Si Si Si O Si Si O O O O Hf Hf O Hf Hf O O O Hf Hf O O O O O O O O O O Hf O O O Hf Hf Hf O O O O O O Hf O Hf O O O O O O O O O Hf Hf Hf O O O Hf O O O Hf O O Hf Hf Hf O O Hf O O Hf O O Hf O Hf Sr O O O Sr O O Sr Mg O O O Mg Mg Sr O Mg Mg O Sr O O Mg Sr", "tags": "100010111110100100110000101010101110111100001000010111000110101000100110121112112212122212122221121221112221121211222221211111121211212222111122111111111111111111111111", "positions_angstrom": [[10.378, 0.226, 10.021], [2.773, 7.508, 6.296], [5.548, 6.995, 7.1], [3.584, 1.217, 8.041], [2.345, 0.972, 10.469], [3.217, 6.475, 8.807], [10.372, 5.276, 10.82], [8.312, 5.734, 14.461], [4.37, 10.002, 10.211], [4.895, 9.603, 11.754], [8.32, 2.545, 9.376], [2.497, 7.604, 7.896], [9.637, 6.511, 14.963], [8.548, 8.969, 6.138], [0.393, 4.509, 6.875], [1.966, 7.671, 12.738], [6.854, 7.806, 7.612], [10.115, 5.268, 9.238], [3.765, 0.905, 9.64], [3.62, 9.778, 12.837], [9.142, 8.653, 8.709], [6.147, 5.694, 6.339], [2.276, 0.732, 5.909], [8.913, 0.657, 7.676], [1.334, 4.69, 11.162], [10.33, 0.14, 5.531], [0.725, 1.692, 12.352], [8.212, 4.478, 7.582], [0.921, 0.597, 11.238], [4.796, 1.503, 5.759], [9.151, 4.297, 11.38], [2.027, 4.667, 6.829], [2.942, 6.598, 10.414], [8.369, 9.881, 12.45], [4.85, 2.066, 10.052], [0.05, 9.358, 9.129], [5.253, 3.615, 9.776], [3.215, 5.078, 12.892], [5.618, 8.214, 11.889], [4.657, 9.541, 18.81], [6.69, 4.342, 7.04], [7.545, 0.778, 5.415], [4.416, 7.71, 6.144], [2.776, 3.269, 6.419], [7.459, 0.441, 11.685], [5.593, 3.934, 8.182], [2.401, 5.958, 5.861], [9.656, 5.201, 7.691], [9.346, 6.672, 7.08], [7.953, 2.038, 11.928], [8.824, 0.057, 6.144], [2.91, 5.223, 11.334], [0.867, 8.052, 11.599], [0.957, 8.323, 9.998], [1.202, 10.078, 6.236], [2.55, 5.073, 8.317], [4.798, 6.534, 8.461], [10.24, 6.777, 11.567], [4.009, 4.353, 10.492], [6.364, 1.635, 6.172], [6.593, 4.0, 10.65], [6.475, 1.238, 7.754], [8.014, 3.226, 10.809], [3.366, 1.736, 6.526], [7.773, 1.135, 8.738], [0.888, 9.844, 7.827], [2.679, 8.818, 13.799], [8.456, 7.984, 7.404], [6.737, 3.186, 5.927], [3.42, 7.823, 14.851], [7.458, 0.23, 10.038], [1.851, 8.677, 5.643], [4.378, 3.226, 20.44], [4.583, 2.124, 24.159], [9.499, 0.99, 14.89], [8.196, 3.481, 20.414], [1.095, 8.449, 20.368], [2.832, 0.976, 24.583], [7.694, 1.734, 19.62], [3.325, 1.257, 17.36], [2.83, 10.042, 23.056], [6.335, 10.04, 23.054], [2.754, 4.608, 20.869], [4.583, 3.377, 22.577], [6.369, 3.943, 17.279], [6.335, 8.667, 24.524], [9.833, 8.666, 24.535], [8.094, 8.629, 22.572], [2.306, 5.858, 16.768], [2.83, 6.228, 24.584], [2.926, 9.77, 20.938], [4.583, 0.652, 22.768], [9.83, 4.786, 23.06], [8.082, 5.905, 22.764], [6.334, 0.975, 24.582], [2.844, 7.26, 20.529], [7.952, 8.35, 20.514], [4.582, 7.375, 24.156], [2.736, 5.859, 18.898], [1.074, 8.629, 22.572], [8.085, 3.379, 22.575], [4.448, 6.896, 18.6], [6.406, 7.093, 20.229], [6.762, 6.576, 17.15], [1.082, 0.656, 22.767], [2.829, 4.788, 23.062], [4.581, 5.902, 22.769], [1.044, 3.393, 20.461], [6.242, 4.201, 20.77], [6.334, 3.417, 24.53], [0.977, 4.348, 18.627], [8.085, 0.656, 22.764], [6.279, 9.68, 20.97], [9.91, 4.66, 20.958], [1.081, 3.377, 22.58], [2.828, 8.668, 24.524], [6.332, 6.227, 24.583], [8.085, 2.122, 24.158], [6.332, 4.789, 23.059], [6.131, 5.5, 18.638], [4.584, 8.627, 22.572], [4.744, 2.547, 15.122], [4.254, 4.314, 18.764], [5.137, 2.342, 16.95], [1.529, 3.28, 15.259], [8.173, 4.929, 19.01], [1.411, 9.762, 18.773], [8.084, 7.375, 24.155], [0.542, 5.71, 14.602], [9.828, 3.414, 24.534], [9.351, 0.576, 19.406], [3.145, 0.422, 19.159], [1.079, 7.376, 24.157], [1.046, 7.03, 18.844], [9.829, 6.223, 24.584], [9.833, 10.037, 23.058], [9.832, 0.972, 24.585], [1.08, 5.903, 22.768], [4.633, 8.274, 20.396], [9.954, 9.858, 20.939], [4.937, 1.624, 19.474], [0.655, 4.532, 16.493], [2.832, 3.417, 24.535], [1.082, 2.122, 24.162], [0.978, 8.16, 16.744], [5.9, 0.355, 12.163], [6.58, 0.99, 17.046], [9.922, 1.034, 17.66], [1.204, 1.077, 16.156], [9.987, 2.192, 20.464], [9.645, 8.057, 14.499], [9.774, 3.063, 13.778], [9.906, 9.958, 13.813], [9.344, 3.59, 16.267], [9.759, 6.29, 16.629], [8.021, 9.564, 18.951], [2.547, 6.009, 14.532], [7.914, 5.018, 16.464], [5.222, 8.284, 16.713], [1.604, 9.683, 14.646], [9.916, 5.878, 19.266], [6.368, 0.312, 19.074], [9.692, 7.417, 20.429], [3.197, 2.556, 13.462], [0.638, 9.621, 12.098], [2.539, 2.06, 20.255], [8.488, 1.62, 16.448], [7.693, 7.507, 12.68]]}, "structure_after_r2SCAN": {"cell_angstrom": [10.5, 10.5, 30.0], "elements": "O Si Si O O Si Si O O Si O O Si O O O O O Si O O O O O O O O O Si O O Si O O O Si Si O O O Si O O O Si O O Si O O Si Si Si O Si O O O O Si O O Si Si Si O Si Si O O O O Hf Hf O Hf Hf O O O Hf Hf O O O O O O O O O O Hf O O O Hf Hf Hf O O O O O O Hf O Hf O O O O O O O O O Hf Hf Hf O O O Hf O O O Hf O O Hf Hf Hf O O Hf O O Hf O O Hf O Hf Sr O O O Sr O O Sr Mg O O O Mg Mg Sr O Mg Mg O Sr O O Mg Sr", "tags": "100010111110100100110000101010101110111100001000010111000110101000100110121112112212122212122221121221112221121211222221211111121211212222111122111111111111111111111111", "positions_angstrom": [[10.377, 0.232, 9.992], [2.773, 7.508, 6.296], [5.548, 6.995, 7.1], [3.584, 1.217, 8.041], [2.379, 0.892, 10.429], [3.217, 6.475, 8.807], [10.374, 5.249, 10.813], [8.37, 5.592, 14.194], [4.422, 9.949, 10.113], [4.906, 9.535, 11.662], [8.314, 2.544, 9.355], [2.497, 7.604, 7.896], [9.666, 6.397, 14.726], [8.548, 8.969, 6.138], [0.393, 4.509, 6.875], [1.974, 7.614, 12.627], [6.854, 7.806, 7.612], [10.115, 5.268, 9.238], [3.796, 0.862, 9.615], [3.613, 9.717, 12.702], [9.142, 8.653, 8.709], [6.147, 5.694, 6.339], [2.276, 0.732, 5.909], [8.913, 0.657, 7.676], [1.343, 4.684, 11.147], [10.33, 0.14, 5.531], [0.787, 1.694, 12.26], [8.212, 4.478, 7.582], [0.949, 0.561, 11.194], [4.796, 1.503, 5.759], [9.147, 4.259, 11.339], [2.027, 4.667, 6.829], [2.958, 6.594, 10.401], [8.346, 9.762, 12.324], [4.864, 2.033, 10.05], [0.05, 9.358, 9.129], [5.246, 3.585, 9.764], [3.304, 5.048, 12.821], [5.608, 8.136, 11.783], [4.668, 9.417, 18.456], [6.69, 4.342, 7.04], [7.545, 0.778, 5.415], [4.416, 7.71, 6.144], [2.776, 3.269, 6.419], [7.448, 0.376, 11.639], [5.593, 3.934, 8.182], [2.401, 5.958, 5.861], [9.656, 5.201, 7.691], [9.346, 6.672, 7.08], [7.944, 1.975, 11.881], [8.824, 0.057, 6.144], [2.923, 5.211, 11.296], [0.846, 8.022, 11.55], [0.955, 8.296, 9.953], [1.202, 10.078, 6.236], [2.55, 5.073, 8.317], [4.798, 6.534, 8.461], [10.216, 6.755, 11.512], [3.98, 4.317, 10.424], [6.364, 1.635, 6.172], [6.578, 3.969, 10.654], [6.475, 1.238, 7.754], [7.998, 3.192, 10.798], [3.366, 1.736, 6.526], [7.773, 1.135, 8.738], [0.888, 9.844, 7.827], [2.71, 8.741, 13.671], [8.456, 7.984, 7.404], [6.737, 3.186, 5.927], [3.492, 7.763, 14.695], [7.446, 0.199, 9.993], [1.851, 8.677, 5.643], [4.39, 3.093, 20.07], [4.598, 1.984, 23.779], [9.449, 0.917, 14.622], [8.203, 3.364, 20.034], [1.114, 8.32, 20.014], [2.847, 0.836, 24.203], [7.685, 1.628, 19.231], [3.315, 1.143, 17.015], [2.845, 9.902, 22.676], [6.35, 9.9, 22.674], [2.77, 4.475, 20.492], [4.598, 3.237, 22.197], [6.404, 3.78, 16.946], [6.35, 8.528, 24.144], [9.848, 8.527, 24.155], [8.109, 8.489, 22.192], [2.343, 5.74, 16.475], [2.846, 6.089, 24.204], [2.944, 9.636, 20.566], [4.598, 0.513, 22.388], [9.845, 4.647, 22.68], [8.097, 5.765, 22.384], [6.349, 0.836, 24.202], [2.874, 7.128, 20.194], [7.962, 8.212, 20.143], [4.597, 7.235, 23.776], [2.772, 5.727, 18.596], [1.09, 8.489, 22.192], [8.1, 3.239, 22.195], [4.47, 6.774, 18.253], [6.424, 6.962, 19.862], [6.762, 6.429, 16.777], [1.097, 0.516, 22.387], [2.844, 4.648, 22.682], [4.596, 5.762, 22.389], [1.05, 3.243, 20.109], [6.248, 4.07, 20.382], [6.349, 3.277, 24.15], [1.012, 4.202, 18.29], [8.1, 0.516, 22.384], [6.294, 9.553, 20.592], [9.925, 4.531, 20.574], [1.097, 3.238, 22.2], [2.844, 8.528, 24.144], [6.348, 6.087, 24.203], [8.1, 1.983, 23.778], [6.348, 4.649, 22.679], [6.123, 5.37, 18.27], [4.599, 8.488, 22.192], [4.793, 2.427, 14.808], [4.268, 4.168, 18.384], [5.141, 2.205, 16.637], [1.556, 3.201, 14.982], [8.179, 4.817, 18.632], [1.444, 9.617, 18.409], [8.099, 7.235, 23.775], [0.582, 5.643, 14.346], [9.843, 3.275, 24.154], [9.324, 0.446, 19.066], [3.158, 0.293, 18.805], [1.094, 7.236, 23.776], [1.073, 6.877, 18.532], [9.844, 6.083, 24.204], [9.848, 9.897, 22.678], [9.848, 0.832, 24.205], [1.095, 5.764, 22.388], [4.651, 8.142, 20.038], [9.971, 9.723, 20.561], [4.949, 1.494, 19.11], [0.686, 4.427, 16.226], [2.848, 3.278, 24.155], [1.097, 1.982, 23.782], [1.023, 8.052, 16.479], [5.895, 0.283, 12.111], [6.542, 0.81, 16.704], [9.911, 0.873, 17.332], [1.189, 1.009, 15.864], [9.983, 2.064, 20.089], [9.617, 7.949, 14.285], [9.776, 3.012, 13.612], [9.838, 9.837, 13.675], [9.384, 3.472, 16.019], [9.778, 6.172, 16.382], [8.008, 9.428, 18.574], [2.636, 5.925, 14.445], [7.954, 4.878, 16.196], [5.367, 8.274, 16.408], [1.606, 9.563, 14.505], [9.923, 5.754, 18.903], [6.37, 0.178, 18.739], [9.696, 7.292, 20.057], [3.21, 2.513, 13.216], [0.632, 9.593, 12.035], [2.552, 1.929, 19.883], [8.444, 1.506, 16.182], [7.674, 7.369, 12.512]]}, "run_times": ["melt and quench of 2 cells with the learned potential PET-MAD, 64 runs (168 atoms): 3,238 to 5,884 s each on 4 vCPUs (AMD EPYC, Intel Xeon).", "r²SCAN relaxation, 128 runs (168 atoms): 125 to 979 s each on 16 vCPUs (AMD EPYC, Intel Xeon).", "HSE06 single point, 4 runs (168 atoms): 448 to 914 s each on 16 vCPUs (AMD EPYC, Intel Xeon)."]}